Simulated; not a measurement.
{"formula": "LaHfCu", "space_group": "P4/nmm", "property": "optical response and colour of a metal", "method": {"name": "r²SCAN", "program": "dft", "known_error": "In our tests on 21 metals, its reflectance near 633 nm missed the measured one by 4 percentage points in the median, but by 19 to 28 in copper, TiN and AuAl₂, and in an earlier test by 38 in VN."}, "notes": ["The spectrum is that of independent particles, without local fields or spin–orbit coupling. The free electrons' damping isn't calculated, but taken as 0.1 eV. The transitions between bands are smeared by 0.1 eV, and their lifetimes, which would smooth peaks and dips, are left out.", "A reflectance is a flat surface's at normal incidence, and the colour is that of its mirror reflection in daylight. They and ε are means over polarisations. The film is free-standing and has that mean ε, and the sunlight is AM1.5G. The sphere is far smaller than the wavelength, and a value for a range is a mean over photon energy.", "r²SCAN puts the filled d bands of Cu too high, so any transitions from them begin too low, in a true metal by some tenths of an eV. r²SCAN misplaces the f levels of La, so the transitions from or to them are unreliable.", "The lowest plasmon is taken as the first energy at which ε₁ rises through zero with an ε₂ under 2, or under 5 if that zero is sharp. The strongest peak of energy loss can lie far higher. Over 8 eV ε₁ often grazes zero, so the plasmon can be many eV wide, and another zero could have counted. Its energy hasn't been tested against measurement."], "structure": {"origin_choice": 2, "cell": {"a": 3.338, "c": 12.41}, "sites": [["La", "2c", 0.25, 0.25, 0.1319], ["Hf", "2c", 0.25, 0.25, 0.421], ["Cu", "2c", 0.25, 0.25, 0.6926]], "relaxed_in": "r²SCAN", "starting_structure": "a calculated one from the Alexandria database"}, "values": {"unscreened_plasma_energy_of_free_electrons_eV": 4.63, "least_unscreened_plasma_energy_over_polarisations_eV": 2.39, "polarisation_of_plasmon_and_onset": "across c", "lowest_plasmon_eV": 12.32, "interband_onset_eV": null, "reflectance_percent": {"450 nm": 56, "550 nm": 57, "633 nm": 61, "650 nm": 62}, "permittivity_at_633_nm": {"ε1": -7.1, "ε2": 19}, "interband_ε2": {"0.5 eV": 48, "0.75 eV": 48, "1 eV": 37, "1.25 eV": 30, "1.5 eV": 26, "2 eV": 18, "3 eV": 12, "5 eV": 7.0}, "plasmonic_quality_−ε1/ε2_at_633_nm": 0.37, "colour_CIELAB": {"L*": 81, "a*": 3, "b*": 2, "C*": 3}, "sunlight_absorbed_by_an_opaque_piece_percent": 37, "daylight_through_a_10_nm_film_percent": 26, "width_of_hyperbolic_range_eV": 0.0, "absorption_of_a_small_sphere_in_water_um2_per_um3": {"400 to 700 nm": 17, "700 to 1350 nm": 4.9}, "mean_interband_ε2_from_800_to_2500_nm": 37}, "ground_state": {"method": "r²SCAN", "program": "dft", "energy_above_hull_meV_per_atom": 64, "magnetic_order": "none"}, "notes_on_the_results": {"notes": ["The free electrons' plasma energy is 4.63 eV (5.4 across c and 2.4 along c). The plasmon is given for light polarised across c, where the crystal conducts best. With the transitions between bands, the lowest plasmon lies at 12.32 eV, where that polarisation's ε₁ rises through zero and ε₂, with the free electrons' part, is 0.67.", "For light polarised across c, the ε₂ of the transitions between bands is already over 1 at 0.3 eV, the lowest energy that is looked at, so no onset is given. A clear window, in which it stays under 1 just above the plasmon, is looked for only where the plasmon lies under 5 eV.", "The absorption of a small sphere of it in water has no strong, clear peak between 0.5 and 5 eV, but rises to 74 μm² per μm³ by 5 eV. The sphere's plasmon needs ε₁ near −3.5 and a small ε₂.", "From 0.33 eV to 0.83 eV, ε₁ is negative for one polarisation and positive for another, and that is the widest of several such stretches. But to count as hyperbolic it has to be larger in size than ε₂ in both, and no such range is 0.05 eV wide. Within that stretch it comes nearest at 0.60 eV, where ε is −65 + 45i across c and 33 + 69i along c."]}, "run_times": {"this_property": ["r²SCAN single point with independent-particle optics (6 atoms, 486 k-points, 132 bands, k·p interpolation between the k-points): 2.0 min on 4 vCPUs (Intel Xeon)."]}}